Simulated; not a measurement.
{"formula": "Bi3O3S", "space_group": "R-3", "property": "lattice thermal conductivity", "of": {"temperature_K": 300}, "method": {"name": "harmonic phonons by finite displacements in r²SCAN", "program": "Our DFT code for the forces and phonopy 4.13 for the interpolation, with our own scripts for the force constants and sums", "known_error": "In our tests of r²SCAN, 11 of 136 crystals with a measured structure had an imaginary mode, and in 7 crystals whose lowest mode was at 20i to 73i cm⁻¹, VASP's lay within 9 cm⁻¹ of it."}, "notes": ["The electrons are smeared by 0.15 eV, which weakens any anomaly that comes from the Fermi surface.", "In a metal an imaginary mode can depend on the functional: in our test on a compound without moments, one of about 70i cm⁻¹ in r²SCAN was a real 75 in PBEsol.", "The k-points can move a metal's low modes far: in our tests a denser mesh raised one by half in one metal, and made a large imaginary one real in another.", "The vibrations are calculated without spin–orbit coupling, which can shift them with such heavy atoms."], "caution": "Some of these results are doubtful; see the notes after them.", "values": {"conductivity_W_per_m_K": null}, "structure": {"cell": {"a": 6.926, "c": 20.397}, "sites": [["Bi", "18f", -0.0012, 0.3596, 0.0745], ["O", "18f", 0.0236, 0.7447, 0.7014], ["S", "6c", 0, 0, 0.1683]], "relaxed_in": "r²SCAN", "starting_structure": "a calculated one from the Alexandria database"}, "ground_state": {"method": "r²SCAN", "program": "our DFT code", "energy_above_hull_meV_per_atom": 124, "magnetic_order": "none"}, "notes_on_the_results": {"notes": ["No conductivity was calculated, since the Boltzmann equation needs every phonon to be real.", "The imaginary modes weren't calculated again with more k-points, although too few can make one where the bands are steep.", "There are imaginary modes at 3 of the 4 wavevectors that were calculated. The lowest calculated mode is 42i cm⁻¹ at Γ. It has 87% of its kinetic energy on Bi and 13% on O, and moves the atoms mostly perpendicular to c. O moves furthest. So the crystal, as calculated, would distort at 0 K, unless zero-point motion prevents it. Heat can make such a structure stable, which harmonic phonons can't show."]}, "run_times": {"this_property": ["Our DFT code, r²SCAN single point (14 atoms, 200 k-points): 27 s on 4 vCPUs (AMD EPYC).", "Our DFT code, r²SCAN single point, 63 runs: from 17 s (14 atoms, 200 k-points) to 61 s (28 atoms, 100 k-points) on 16 vCPUs (AMD EPYC), summing to 45 min.", "phonopy, phonon spectrum and thermal properties from given force constants (14 atoms): 2 s on 4 vCPUs (Intel Xeon).", "phonopy, phonon density of states from given force constants (14 atoms): 2 s on 4 vCPUs (Intel Xeon).", "Together these used 12 vCPU-hours."]}}